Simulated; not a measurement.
{"formula": "CaMnO3", "space_group": "R-3", "property": "refractive index and optical absorption", "method": {"name": "r²SCAN+U by independent particles, moved to HSE06's gap, without excitons, local fields, phonons or spin–orbit coupling", "program": "dft", "known_error": "We have no test on magnets, and in our tests on 54 other crystals with direct gaps over 1.2 eV, it missed the refractive index measured below the gap by 3% on average."}, "notes": ["In a magnet one shift for all transitions is crude, and those within an ion's own shell, which colour many such crystals, are missing.", "The onsets share the error of HSE06's gap. In our tests on 44 magnetic insulators of 3d metals, HSE06 missed the measured gap, mostly an edge of absorption, by 0.7 eV on average, and was usually too wide.", "Coordinates of k are in the reciprocal axes of the conventional cell.", "The remaining notes are on the crystal's structure and ground state.", "In our tests on oxides, the gap in r²SCAN with a U missed measured ones by 0.5 eV on average, and was about as often too wide as too narrow.", "r²SCAN+U can choose the wrong magnetic order, or give one to a crystal that really has none."], "caution": "The crystal's structure or ground state is in some doubt; see the notes after the results.", "structure": {"cell": {"a": 5.159, "c": 15.006}, "sites": [["Ca", "6c", 0, 0, 0.1341], ["Mn", "6c", 0, 0, 0.3381], ["O", "18f", 0.0115, 0.3972, 0.9286]], "relaxed_in": "r²SCAN+U (U = 1.7 eV on Mn)", "starting_structure": "a calculated one from the Open Quantum Materials Database"}, "values": {"refractive_index_at_long_wavelengths": 2.2, "electronic_permittivity": 4.83, "refractive_index_at_589_nm": 2.3, "refractive_index_at_589_nm_by_polarisation": {"across c": 2.35, "along c": 2.18}, "birefringence_at_long_wavelengths": 0.136, "birefringence_at_589_nm": 0.166, "abbe_number": 16, "onset_of_direct_absorption_at_1_per_μm_eV": 3.97, "onset_above_band_gap_eV": 0.1, "onset_of_direct_absorption_at_10_per_μm_eV": 4.03, "direct_absorption_at_589_nm_per_μm": 0, "efficiency_of_an_ideal_solar_cell_0.5_μm_thick_by_direct_absorption_percent": 0.0}, "ground_state": {"method": "r²SCAN+U", "program": "dft", "energy_above_hull_meV_per_atom": 52, "magnetic_order": "antiferromagnetic"}, "notes_on_the_results": {"notes": ["Every transition is moved up by 1.21 eV, which makes the least direct gap 3.97 eV, as in HSE06. The band gap in HSE06 is 3.88 eV, and without phonons nothing is absorbed between the two.", "The transition across r²SCAN+U's least direct gap, at a point near k = (0.64, −0.31, 0.48), is weak: its Kane energy 2|p|²/m is 0.11 eV, as a mean over polarisations (0.07 across c and 0.18 along c). The first transition at that point whose mean Kane energy is 1 eV or more lies 2.99 eV higher. But absorption is strong just above that gap, so the transition across the least direct gap doesn't describe the edge.", "Up to 11 eV, the mean ε₂, smoothed by 0.1 eV, has 5 peaks, of which the lowest in energy and the most prominent are 6.9 at 4.8 eV, 4.9 at 5.9 eV, 6.3 at 6.8 eV and 7.7 at 7.5 eV.", "The remaining notes are on the crystal's structure and ground state.", "Another structure of this formula, one from the Materials Project in space group Pnma, lies 40 meV per atom below the crystal."]}, "run_times": {"this_property": ["HSE06 single point with band energies (10 atoms, 4×4×4 k-mesh, bands at 2 k-points, spin-polarised): 42 s on 16 vCPUs (Intel Xeon).", "r²SCAN+U single point with independent-particle optics (10 atoms, 7×7×7 k-mesh, 91 bands, k·p interpolation between the k-points, spin-polarised): 3.0 min on 4 vCPUs (Intel Xeon).", "r²SCAN+U single point with independent-particle optics (10 atoms, 7×7×7 k-mesh, 1 k-point for the optics, 36 empty bands, spin-polarised): 82 s on 4 vCPUs (Intel Xeon).", "Together these used 29 vCPU-minutes."]}}